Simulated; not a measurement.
{"formula": "Mg4Sc3Si8O24", "space_group": "P2", "property": "band gap", "method": {"name": "HSE06, without phonons or spin–orbit coupling", "program": "dft", "known_error": "In our tests HSE06 and r²SCAN disagreed on which magnets are half-metals, as on Co₂MnSi and Co₂FeSi, and we have no test of one spin's gap against measurement."}, "notes": ["HSE06 exaggerates a metal's splitting of the spins, and can make a half-metal of one that really has no such gap, or no moments.", "The calculation keeps the crystal's symmetry, so it could miss a gap that needs orbitals or charges to order, or atoms to pair.", "The remaining notes are on the crystal's structure and ground state.", "Without a U, r²SCAN can turn an insulating oxide or halide with moments into a metal.", "r²SCAN can give a metal moments that are too large, or that the real one lacks, and can choose the wrong order."], "caution": "Some of these results are doubtful; see the notes after them.", "structure": {"cell": {"a": 5.381, "b": 8.882, "c": 9.347, "beta": 90.52}, "sites": [["Mg", "1a", 0, 0, 0], ["Mg", "1a", 0, 0.3635, 0], ["Mg", "1b", 0, 0.876, 0.5], ["Mg", "1c", 0.5, 0.8363, 0], ["Sc", "1b", 0, 0.4865, 0.5], ["Sc", "1c", 0.5, 0.1947, 0], ["Sc", "1d", 0.5, 0.6894, 0.5], ["Si", "2e", 0.1668, 0.1893, 0.7094], ["Si", "2e", 0.1773, 0.6949, 0.7968], ["Si", "2e", 0.3173, 0.518, 0.204], ["Si", "2e", 0.3332, 0.0117, 0.2946], ["O", "2e", 0.0473, 0.5862, 0.1445], ["O", "2e", 0.0653, 0.0828, 0.3505], ["O", "2e", 0.1473, 0.3551, 0.6489], ["O", "2e", 0.154, 0.1881, 0.8845], ["O", "2e", 0.1622, 0.7015, 0.623], ["O", "2e", 0.1829, 0.8509, 0.8804], ["O", "2e", 0.3195, 0.5235, 0.375], ["O", "2e", 0.3184, 0.362, 0.1176], ["O", "2e", 0.3182, 0.8543, 0.379], ["O", "2e", 0.3287, 0.0024, 0.1202], ["O", "2e", 0.4206, 0.105, 0.6572], ["O", "2e", 0.4523, 0.6268, 0.8506]], "relaxed_in": "r²SCAN", "starting_structure": "a calculated one from the Alexandria database"}, "values": {"band_gap_eV": 0.0, "gap_of_one_spin_eV": 6.76, "sizes_of_the_largest_moments_within_atomic_spheres_μB": {"Sc": 0.33}}, "ground_state": {"method": "r²SCAN", "program": "dft", "energy_above_hull_meV_per_atom": 79, "band_gap_eV": 0.0, "magnetic_order": "ferrimagnetic", "kind_of_order_is_decided_in_this_method": false}, "notes_on_the_results": {"notes": ["The bands touch, cross or nearly do, so any gap is under 0.05 eV.", "The band edges aren't followed once the gap has closed, so how far the bands overlap or have crossed is unknown.", "It is a half-metal in HSE06: the minority spin has a gap of 6.76 eV, with the Fermi level about 6.5 eV above the gap's lower edge.", "In r²SCAN it isn't a half-metal.", "HSE06's run for the gap ends with other moments than the ground state's: the net moment per formula unit goes from 0.06 to 1.00 μB.", "The remaining notes are on the crystal's structure and ground state.", "The magnetic order is undecided, since the lowest states are too close to rank with confidence.", "The ground state's Fermi level lies about 0.2 eV above a gap of about 5.5 eV, with 1 electron between them for every 39 atoms. A functional without exact exchange, or a high symmetry, can spread out a carrier that the real crystal traps."]}, "run_times": {"this_property": ["HSE06 single point with band energies (39 atoms, 45 k-points, bands at 9 k-points, spin-polarised): 2.4 min on 32 vCPUs (AMD EPYC)."]}}